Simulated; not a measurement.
{"fragment": "Rh(C2H4)2", "formula": "RhC4H8", "face": "Rh(100)", "about": "Part of a network of reactions for the thermal atomic layer deposition of Rh on itself. The slab was cut from the crystal at rev-vdW-DF2's lattice (a = 3.811 Å), and is 7.6 Å thick, with its lowest 60% of atoms held. In rev-vdW-DF2 its surface energy is 14% above that of the lowest face that was tried, (111). In rev-vdW-DF2's tests of this slab with Cl, CO and an adatom, a finer k-mesh than the energies' moved an energy of adsorption by up to 0.01 eV (0.6%), a wider cell (where the site was the same) by 0.007 eV (0.4%), and more held layers by 0.02 eV (1.1%), where the percentages are of those energies' mean size.", "method": "Plane-wave PAW DFT. rev-vdW-DF2 made the structures and vibrations, from starts that learned potentials proposed, and r²SCAN+rVV10, optB88-vdW and RPBE are single points on those structures. optB88-vdW is close kin to rev-vdW-DF2, so their agreement shows little, and RPBE has no dispersion, so it binds large fragments too weakly. A star marks what is adsorbed. Each fragment is alone in its cell on a clean face, where a film that grows is crowded and rough. Energies are electronic, with no zero-point energy unless they say so. The slab is Rh80, with its lowest 48 atoms held, in a cell of 1.16 nm² by 25 Å, with a dipole correction. Its k-mesh is 2×2 shifted for structures and 3×3 for energies, which are extrapolated from a Gaussian smearing of 0.2 eV. Each energy had a search for lower electronic states. rev-vdW-DF2's also tested for a magnet, and the other methods have spin only where it found one. Free molecules and solids were relaxed in rev-vdW-DF2 too, in cells and meshes of their own, and each method has one cutoff for them and the slab. Atoms count as bonded within 1.22 times the sum of their covalent radii plus 0.1 Å, and hollows of different stacking aren't told apart. Wavenumbers are with the slab held still, so by the reduced mass the stretch of a bond to one of its atoms is too low, by up to about half where that atom is much the lighter.", "search": "The learned potential PET-MAD relaxed 112 starts, which were made by docking it at random sites. It then tried 96 changes to the lowest. Another learned potential relaxed 144 more starts. DFT relaxed 5 of the proposed structures.", "known_errors": ["Against 9 binding energies of H, O and small molecules on Ru, Rh and Ir, derived from measurements, the mean absolute error was 0.33 eV (29% of the mean size) in rev-vdW-DF2, 0.49 (43%) in r²SCAN+rVV10, 0.33 (29%) in optB88-vdW and 0.29 (25%) in RPBE. In rev-vdW-DF2, all of them were too strong. RPBE's error is mostly that of NH₃ and two alkanes, which it binds too weakly or not at all. In rev-vdW-DF2, 7 differences between them of over 0.2 eV (0.61 on average) were 25% off, and 100% had the right sign. So rev-vdW-DF2 missed our pass mark (0.2 eV and 25%, with differences under 50% off and 85% right in sign). Trends between faces are barely tested. No measured case had a halogen, a precursor or a large ligand, or was on Mo or a compound.", "In all 26 whole reactions that were checked against tabulated enthalpies (of metal halides, carbonyls and RuO₄), all four methods put the way from the gaseous precursor to the film too far uphill, by a mean 1.6 to 1.9 eV a molecule (47% to 57% of the mean size). Their spread doesn't show this error, and how it's shared among the steps is unknown.", "A random 75 early fragments were searched again, about three times as hard and from another seed. In rev-vdW-DF2 that found a state over 0.1 eV lower (3% of a mean formation energy) in 6 of them, by at most 0.8 eV. The larger ones among them had had about 50 to 65 starts on PET-MAD, where later ones have 112."], "first_starts_that_became_something_else_on_PET-MAD": {"Rh(CH2CH)(C2H4)* + H*": 8, "RhH(CH2CH)(C2H4)*": 1}, "formation_energy_eV": {"reaction": "Rh(solid) + 4 CH4(g) → Rh(C2H4)2* + 4 H2(g)", "rev-vdW-DF2": 2.59, "r²SCAN+rVV10": 2.63, "optB88-vdW": 2.56, "RPBE": 4.04, "range": "1.48 eV, 50% of their mean size (0.07 eV without RPBE)", "signs": "agree"}, "in_rev-vdW-DF2": {"bonded": "Rh to 4 Rh; C to 1 Rh (×2)", "bonds_to_the_slab_Å": {"Rh1–Rh(s)": [2.56, 2.58, 2.62, 2.64], "C8–Rh(s)": [2.12], "C11–Rh(s)": [2.1]}, "own_bonds_Å": {"Rh1–C2": 2.19, "Rh1–C5": 2.1, "C2–C5": 1.41, "Rh1–C11": 2.49, "C8–C11": 1.48, "Rh1–H12": 1.91, "C11–H12": 1.15}, "bader_charge_e": -0.08, "bader_charges_e": {"Rh1": 0.17, "C2": -0.12, "C5": -0.12, "C8": -0.11, "C11": -0.15}, "work_function_eV": {"clean": 5.37, "with_it": 4.58}, "d_band_centre_of_the_bonded_atoms_when_clean_eV": -1.69, "largest_move_of_a_slab_atom_Å": 0.12, "wavenumbers_cm-1": "49 74 93 98 122 131 155 164 194 360 401 443 467 535 624 684 804 869 899 906 923 935 1026 1117 1185 1189 1203 1309 1374 1399 1459 2414 2935 2968 2994 2999 3011 3067 3089", "poses_and_their_eV_above_it_on_the_structures_mesh": [["Rh to 4 Rh; C to 1 Rh (×2)", 0.0], ["Rh to 4 Rh; C to 2 Rh; H to 1 Rh", 0.25], ["Rh to 4 Rh; C to 1 Rh (×2)", 0.26]], "structure_Å": "Rh1 0.00 0.00 1.78; C2 -1.20 -1.52 2.81; H3 -0.73 -2.50 2.74; H4 -2.27 -1.49 2.56; C5 -0.68 -0.55 3.70; H6 -1.33 0.24 4.09; H7 0.19 -0.79 4.32; C8 1.39 3.37 2.08; H9 0.41 3.73 2.44; H10 2.23 3.94 2.50; C11 1.57 1.90 2.11; H12 0.77 1.42 2.79; H13 2.56 1.56 2.45; Rh(s) -1.32 1.33 0.04; Rh(s) -1.31 -1.41 0.06; Rh(s) 1.46 1.36 0.09; Rh(s) 1.42 -1.39 0.05; Rh(s) 1.41 3.99 0.06"}, "run_times": ["a search for a fragment's poses with the learned potential PET-MAD (93 atoms): 1,023 s on 16 vCPUs (AMD EPYC).", "relaxations with a learned potential, and not DFT (93 atoms): 45 s on one shared H100.", "rev-vdW-DF2 relaxation of a slab, 6 runs (80 to 93 atoms): 67 to 506 s each on 16 vCPUs (AMD EPYC, Intel Xeon).", "rev-vdW-DF2 single point on a slab, with a search for lower electronic states, 3 runs (80 to 93 atoms): 36 to 509 s each on 16 vCPUs (AMD EPYC).", "r²SCAN+rVV10 single point on a slab, with a search for lower electronic states, 2 runs (80 to 93 atoms): 157 to 416 s each on 16 vCPUs (AMD EPYC, Intel Xeon).", "optB88-vdW single point on a slab, with a search for lower electronic states, 2 runs (80 to 93 atoms): 129 to 152 s each on 16 vCPUs (Intel Xeon).", "RPBE single point on a slab, with a search for lower electronic states, 2 runs (80 to 93 atoms): 57 to 153 s each on 16 vCPUs (AMD EPYC, Intel Xeon).", "rev-vdW-DF2 force constants of an adsorbate by finite differences in the DFT code, 3 runs (93 atoms): 660 to 1,388 s each on 16 vCPUs (AMD EPYC, Intel Xeon)."]}